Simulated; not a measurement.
{"formula": "Cs4HTeBr", "space_group": "I4mm", "property": "Bader charges", "method": {"name": "r²SCAN+rVV10, with Bader's analysis of the density", "program": "our DFT code", "known_error": "In our tests on over 100 crystals, our DFT code's and VASP's mean charges of an element differed by 0.01 e in the median, and by about 0.3 e at most, in perchlorates, where our DFT code's match a calculation with all the electrons."}, "notes": ["Sites are numbered by element in the order of the structure's list, and are given only where an element's atoms differ by 0.05 e or more.", "A Bader charge is not an oxidation state: in a salt it's usually smaller, and in an alloy it also counts how the atoms share the space.", "Our own script averages the atoms' charges, and gives any maximum of the density on a bond between two like atoms of a non-metal or metalloid to those atoms.", "The values leave out spin–orbit coupling.", "The remaining notes are on the crystal's structure and ground state.", "The gap in r²SCAN+rVV10 is typically 20 to 30% too narrow, by our tests.", "With spin–orbit coupling a gap in r²SCAN+rVV10 is usually too narrow, so it needn't be nearer the real one than the gap without."], "structure": {"cell": {"a": 5.596, "c": 19.62}, "sites": [["Cs", "2a", 0, 0, 0], ["Cs", "2a", 0, 0, 0.3522], ["Cs", "4b", 0, 0.5, 0.1719], ["H", "2a", 0, 0, 0.2035], ["Te", "2a", 0, 0, 0.5404], ["Br", "2a", 0, 0, 0.8108]], "relaxed_in": "r²SCAN+rVV10", "starting_structure": "a calculated one from the Alexandria database"}, "values": {"mean_charges_e": {"Cs": 0.76, "H": -0.74, "Te": -1.46, "Br": -0.86}, "charges_of_unlike_sites_e": {"Cs1": 0.77, "Cs2": 0.81, "Cs3": 0.74}, "mean_basin_volumes_Å3": {"Cs": 41.2, "H": 15.8, "Te": 65.0, "Br": 51.5}}, "ground_state": {"method": "r²SCAN+rVV10", "program": "our DFT code", "energy_above_hull_meV_per_atom": 59, "magnetic_order": "none"}, "notes_on_the_results": {"notes": ["The basins leave out 3% of the cell, where the density is under 0.001 electrons per bohr³."]}, "run_times": {"this_property": ["Our DFT code, r²SCAN+rVV10 single point with Bader charges (7 atoms, 147 k-points): 33 s on 4 vCPUs (Intel Xeon)."]}}